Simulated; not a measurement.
{"formula": "InGeSe3", "space_group": "P-31m", "property": "orbital make-up of the electronic states", "method": {"name": "r²SCAN+rVV10, with Löwdin's projections of the states", "program": "our DFT code", "known_error": "In our tests on 61 crystals, our DFT code and VASP agreed within 0.05 eV on a centre and 1 point on a share nine times in ten, but another choice of orbitals often changes a share by 10 to 60% of itself, and typically moves a centre by 0.1 eV, or by 0.3 for an early metal's d and 0.7 for a metal's p."}, "notes": ["Our DFT code projects the states on free atoms' orbitals, made orthogonal by Löwdin's method, and our own script averages over energy, so counts and shares are approximate.", "A shell's centre is the mean energy of the middle 80% of its filled states, over all its element's atoms, and its marks are the means around their 10% and 90% points. Its count includes its share of the bonds, so a formally empty shell has one too.", "Energies are from the valence-band top, and states are counted down to −17 eV. A shell may have gaps between its marks, so its centre is a mean and needn't be a level. Weight in a distant band can pull a mark far out, and the centre too.", "The shares of the highest filled and the lowest empty state are means over any states that are degenerate with them. Those within 0.3 eV can differ, since a flatter band nearby can outweigh that state.", "The rest of the states lies in shells that aren't named, such as most elements' outer s, or in no orbital, as between the atoms.", "These states are calculated without spin–orbit coupling, which would split In 5p and Se 4p."], "caution": "Some of these results are doubtful; see the notes after them.", "structure": {"cell": {"a": 6.6, "c": 6.79}, "sites": [["In", "2c", "1/3", "2/3", 0], ["Ge", "2e", 0, 0, 0.174], ["Se", "6k", 0.3459, 0, 0.2621]], "relaxed_in": "r²SCAN+rVV10", "starting_structure": "a calculated one, made by putting other elements into a structure from the Materials Project or the Crystallography Open Database and relaxing it with the learned potential PET-OMat"}, "values": {"filled_shells": {"In 5s": {"electrons_per_atom": 1.0, "centre_eV": -5.51, "lower_mark_eV": -10.8, "upper_mark_eV": -2.9}, "In 5p": {"electrons_per_atom": 1.6, "centre_eV": null, "lower_mark_eV": null, "upper_mark_eV": -1.4}, "Ge 4s": {"electrons_per_atom": 1.3, "centre_eV": -9.15, "lower_mark_eV": -13.9, "upper_mark_eV": -5.1}, "Ge 4p": {"electrons_per_atom": 2.4, "centre_eV": null, "lower_mark_eV": null, "upper_mark_eV": -1.4}, "Se 4p": {"electrons_per_atom": 4.4, "centre_eV": -2.29, "lower_mark_eV": -5.4, "upper_mark_eV": -0.6}}, "shares_within_0.3_eV_of_the_valence_band_top_percent": {"Se 4p": 84, "Ge 4p": 9, "Ge 4s": 2, "In 5p": 1, "the rest": 3}, "shares_within_0.3_eV_of_the_conduction_band_bottom_percent": {"Se 4p": 35, "In 5s": 32, "Ge 4s": 11, "Ge 4p": 6, "In 5p": 1, "the rest": 15}, "shares_of_the_highest_filled_state_percent": {"Se 4p": 81, "Ge 4p": 9, "Ge 4s": 4, "In 5p": 2, "the rest": 4}, "shares_of_the_lowest_empty_state_percent": {"In 5s": 36, "Se 4p": 31, "Ge 4s": 11, "Ge 4p": 6, "the rest": 16}}, "ground_state": {"method": "r²SCAN+rVV10", "program": "our DFT code", "energy_above_hull_meV_per_atom": 0, "magnetic_order": "none"}, "notes_on_the_results": {"notes": ["Part of In 5p lies far down, among the s bands, which pull its lower mark down to −13.3 eV, and can pull its centre too, which comes out at −5.42 eV, so neither is given as a value.", "Part of Ge 4p lies far down, among the s bands, which pull its lower mark down to −12.7 eV, and can pull its centre too, which comes out at −4.82 eV, so neither is given as a value.", "At the conduction-band bottom the band is so light that few k-points lie near it, so the shares within 0.3 eV of it may be off by 10 points.", "The remaining notes are on the crystal's structure and ground state.", "At its size, the gap in r²SCAN+rVV10 is typically 20 to 40% too narrow, by our tests, and can be under half the real one."]}, "run_times": {"this_property": ["Our DFT code, r²SCAN+rVV10 single point with density of states (10 atoms, 100 k-points, 800-point k-mesh for the density of states): 14 s on 16 vCPUs (AMD EPYC)."]}}